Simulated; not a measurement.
{"material": "amorphous Hf₆₉Lu₂₄Zr₇ oxide", "nominal_atomic_percent": {"Hf": 23.96, "Lu": 8.33, "O": 65.28, "Zr": 2.43}, "how_its_cells_were_made": "The learned potential PET-MAD-S 1.6 cooled 6 melts of about 100 atoms (starting temperature 4300 to 4500 K) at 94 to 300 K/ps, with its pressure corrected to DFT's, to 45% of their starting temperature, and then to 300 K in a few ps. VASP, in r²SCAN+rVV10 without spin, then relaxed each glass's atoms and volume at 0 K. Springs kept the hot anions from pairing. So fast a quench leaves more disorder than a real glass has, and the composition may really crystallise or unmix.", "cell": "Number 4 of 6. One cell's values scatter about the glass's.", "atoms_in_the_cell": {"Hf": 24, "Lu": 8, "O": 64, "Zr": 2}, "structure": {"method": "A learned potential's quench, last relaxed in r²SCAN+rVV10 by our DFT code.", "cubic_cell_side_angstrom": 10.765, "positions_angstrom": {"Hf": [[4.89, 5.05, 1.51], [4.6, 10.59, 5.14], [10.01, 1.43, 6.89], [5.51, 2.91, 4.27], [9.84, 8.91, 6.19], [1.32, 10.14, 8.25], [0.03, 3.48, 4.49], [6.94, 7.55, 3.8], [8.3, 1.02, 4.28], [3.86, 7.31, 8.98], [9.01, 7.07, 0.79], [4.83, 5.61, 6.11], [6.56, 1.96, 7.17], [0.88, 9.52, 2.91], [10.28, 6.58, 3.84], [8.72, 10.17, 1.4], [10.04, 4.38, 9.28], [1.45, 6.63, 0.95], [3.08, 2.77, 9.99], [5.67, 0.77, 1.37], [6.08, 8.06, 0.41], [2.9, 1.7, 2.81], [2.62, 5.25, 3.85], [8.04, 1.72, 9.97]], "Lu": [[2.71, 2.13, 6.74], [8.5, 5.85, 6.72], [1.73, 5.09, 7.24], [4.03, 8.64, 2.72], [6.32, 4.93, 9.53], [4.47, 10.55, 8.96], [8.13, 9.23, 9.0], [0.25, 2.35, 0.94]], "O": [[1.21, 6.04, 5.17], [1.89, 3.26, 3.74], [7.4, 0.48, 8.31], [10.44, 5.92, 10.76], [2.14, 8.42, 1.68], [8.19, 4.94, 8.56], [5.55, 8.69, 9.2], [4.5, 4.05, 10.61], [3.15, 6.75, 7.11], [8.77, 7.75, 4.75], [4.73, 0.96, 7.12], [4.35, 0.14, 2.95], [1.01, 3.46, 9.92], [3.07, 5.82, 1.87], [10.05, 10.32, 8.14], [9.48, 8.9, 10.71], [3.75, 1.73, 4.8], [9.55, 5.0, 4.96], [6.58, 6.27, 5.3], [2.62, 9.58, 4.16], [0.69, 3.12, 6.47], [3.09, 3.65, 8.17], [1.35, 0.58, 2.23], [9.56, 2.4, 8.6], [0.91, 8.49, 7.12], [8.68, 5.93, 2.57], [3.66, 6.96, 4.52], [6.61, 2.87, 8.94], [7.06, 2.28, 0.91], [6.85, 5.08, 0.94], [4.76, 4.7, 3.62], [1.17, 0.49, 6.6], [7.18, 10.56, 0.01], [9.76, 10.36, 3.1], [7.3, 0.3, 2.65], [7.67, 8.37, 1.88], [7.41, 2.92, 3.61], [0.82, 5.5, 2.71], [10.2, 1.66, 4.74], [4.52, 1.25, 10.51], [4.87, 6.57, 10.65], [2.29, 6.49, 9.91], [3.2, 4.42, 5.69], [5.74, 3.69, 6.15], [8.66, 7.91, 7.39], [0.43, 8.41, 4.61], [5.36, 6.01, 7.98], [8.88, 10.56, 5.82], [6.31, 1.04, 5.1], [2.86, 9.1, 9.14], [9.62, 0.86, 0.33], [5.54, 7.06, 2.31], [10.5, 5.52, 7.7], [10.53, 7.82, 2.08], [4.94, 9.55, 0.99], [8.28, 2.29, 6.18], [2.47, 1.02, 8.81], [9.12, 3.47, 0.14], [2.4, 2.66, 1.14], [7.62, 7.25, 10.11], [5.72, 9.01, 4.34], [9.97, 3.15, 2.61], [4.81, 2.52, 2.33], [3.67, 9.43, 6.52]], "Zr": [[8.15, 3.83, 1.91], [2.35, 8.12, 5.67]]}}, "density": {"method": "The volume that VASP's r²SCAN+rVV10 gave after the learned potential's quench.", "known_error": "It was 4% from the measured density (root mean square) in 45 oxide glasses and dense films.", "g_per_cm3": 9.17}, "thermal_conductivity": {"method": "Calculated by the harmonic theory of Allen and Feldman, in r²SCAN+rVV10 without spin, by our plane-wave PAW DFT code. That relaxed the cell's atoms again at its volume, to 0.003 eV/Å, and found its force constants by perturbation theory, at 500 eV and Γ. They were interpolated to 4×4×4 wavevectors, with the long-ranged forces of the Born charges. A mode's diffusivity sums its couplings to the others by the heat flux, and we gave that sum's delta function a Gaussian's standard deviation of 1.1 meV, which is four spacings of the lower half of the modes. The modes have Bose–Einstein statistics, and the structure is frozen at every temperature. Anharmonicity, the long free paths of sound waves, any electrons' heat and a film's interfaces are left out.", "known_error": "It usually reads low, and it failed its check on films. For about 55 bulk oxide glasses at room temperature, it gave a median 0.8 of the measured value, and 0.65 to 1.1 for eight in ten. About a quarter of those were measured as diffusivities, which we multiplied by our own heat capacities. For 19 oxide and nitride films the median was 0.8 too, but that range was 0.5 to 1.6, and it predicted the changes between one laboratory's films no better than assuming none. In–Zn and In–Ga–Zn oxides read 0.45 to 0.75, and no oxide of Hf or Zr could be checked. Other temperatures are nearly unchecked, and the cold values can be much lower still, as Si₃N₄'s was at 100 K.", "at_300_k_w_per_m_k": 0.805, "along_x_y_and_z_at_300_k_w_per_m_k": [0.839, 0.739, 0.838], "by_temperature_w_per_m_k": {"100 K": 0.4, "150 K": 0.549, "200 K": 0.664, "250 K": 0.746, "300 K": 0.805, "400 K": 0.878, "500 K": 0.918, "600 K": 0.942}}, "dielectric_response": {"method": "Perturbation theory in r²SCAN+rVV10 by our DFT code, on a shifted 2×2×2 mesh, with the ions' part from the harmonic modes at Γ. One soft mode can dominate that part in a cell.", "known_error": "These weren't themselves checked against measurements. In 356 oxide cells both constants were a median 2% above those of a method in VASP, whose static constant erred by about 25% against measured oxides. That one was 1.6 to 1.8 times too high for five of nine films with much La or Zr, and only 0.4 to 0.6 of the four highest measured constants, those of Nb₂O₅, SrTa₂O₆, LaLuO₃ and a bismuth borate.", "electronic_dielectric_constant": 4.26, "static_dielectric_constant": 18.4, "mean_born_charges_e": {"Hf": 4.92, "Lu": 3.75, "O": -2.47, "Zr": 5.08}}, "notes_on_the_results": {"remarks": ["1 of the 6 melts showed Bragg peaks at first, and ended amorphous only when cooled again, faster."]}, "run_times": ["r²SCAN+rVV10 relaxation, perturbation theory with a field and Allen–Feldman sums in our DFT code (98 atoms): 796 s on 16 vCPUs (AMD EPYC)."]}